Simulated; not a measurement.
{"material": "amorphous Zn₀.₇Be₀.₃O₀.₆₁N₀.₂₆ on Ge", "family": "amorphous insulators on silicon, germanium and other cubic channels", "design": {"channel": "Ge", "host": "Zn", "guest": "Be", "share": 0.3, "nitrogen": 0.3}, "what": "one cell of amorphous Zn₀.₇Be₀.₃O₀.₆₁N₀.₂₆", "formula": "Be25Zn58N22O50", "method": "Quenched from the melt with the learned potential PET-MAD, which also gave the vibrations, and relaxed with its cell in r²SCAN (our DFT code). The gap with vibrations is from one snapshot, so its difference from the gap at rest is noisy. A gap is at Γ. It passes over one filled level for every 20 anions, and up to as many empty ones that are spread over fewer than ten atoms. The optical permittivity is from r²SCAN in VASP.", "check_against_measurements": {"summary": "This method failed its check, against internal photoemission from one group on 12 channels and photoemission from seven groups on silicon. Between channels, a change in the insulator's conduction edge over the channel's valence edge was 0.68 eV off (root mean square), where 0.5 was allowed and predicting no change gives 0.70. A change of insulator was 0.69 eV off for electrons, against 0.64, and 0.87 for holes, against 0.92. Without silica, both were about twice as far off as predicting no change. Against internal photoemission, the conduction edges of insulators other than silica lay 0.5 eV too low on silicon, on average, and 0.5 eV too high on germanium. Barriers for holes were 0.7 eV too high on average, and Al₂O₃'s and HfO₂'s on silicon 0.9 to 2.3 eV too high. Nine of the alloy channels weren't compared, SiGe among them. The channel's gap, which the barrier for electrons subtracts, is unchecked, as are the density, the permittivity and the bonds.", "properties": {}}, "caveats": ["By our own rule, a cell is partly crystallised if its cations' strongest Bragg peak is over half a perfect crystal's. Glassy ones have 0.15 to 0.4 of it, and some lie between.", "The hybrid's gaps of these glasses can miss those of real films by about 2 eV either way. Silica's is 9.9 eV against a measured 8.9 (Afanas'ev and Stesmans, 2000)."], "quench_ps": 14.4, "partly_crystallised": false, "density_g_cm3": 4.455, "optical_permittivity_zz": 4.369, "gap_ev": {"r2scan": 1.391, "hse06": 2.357, "dielectric_dependent_pbe0": 2.905, "dielectric_dependent_pbe0_with_vibrations": 2.801}, "cations": {"Be": {"anions_around": 3.4, "median_bond_angstrom": 1.601}, "Zn": {"anions_around": 3.345, "median_bond_angstrom": 1.971}}, "largest_force_left_ev_angstrom": 0.23, "structure_from_learned_potential": {"lattice_angstrom": [[12.557, 0.0, 0.0], [0.0, 12.557, 0.0], [0.0, 0.0, 12.557]], "sites_fractional": [["O", 0.9412, 0.893, 0.0792], ["Be", 0.6799, 0.5132, 0.9723], ["O", 0.5409, 0.8873, 0.2298], ["O", 0.7439, 0.0448, 0.3986], ["N", 0.8881, 0.4251, 0.5073], ["Zn", 0.6169, 0.0122, 0.3095], ["N", 0.2539, 0.9105, 0.5206], ["Zn", 0.6468, 0.7823, 0.5641], ["Be", 0.8572, 0.0383, 0.3475], ["N", 0.3042, 0.8111, 0.1132], ["O", 0.073, 0.7726, 0.6707], ["Zn", 0.4161, 0.9574, 0.2851], ["O", 0.4005, 0.2124, 0.4102], ["Zn", 0.9257, 0.8152, 0.624], ["N", 0.1944, 0.3869, 0.4809], ["Zn", 0.9189, 0.3588, 0.7701], ["N", 0.2791, 0.0065, 0.2776], ["Be", 0.5175, 0.6172, 0.0755], ["O", 0.4757, 0.3152, 0.039], ["Zn", 0.1973, 0.9147, 0.3769], ["O", 0.9902, 0.5333, 0.3485], ["Zn", 0.0744, 0.9091, 0.0052], ["O", 0.0309, 0.5791, 0.5861], ["Zn", 0.5125, 0.9032, 0.7232], ["N", 0.346, 0.6614, 0.8919], ["Be", 0.7579, 0.189, 0.9995], ["Zn", 0.282, 0.1424, 0.3373], ["Zn", 0.678, 0.7463, 0.9862], ["Be", 0.7132, 0.1474, 0.4677], ["N", 0.2742, 0.6461, 0.5959], ["O", 0.4937, 0.9799, 0.0202], ["O", 0.8012, 0.4869, 0.0273], ["Be", 0.9039, 0.5601, 0.0381], ["N", 0.2827, 0.3668, 0.7753], ["N", 0.5829, 0.1418, 0.23], ["Zn", 0.2941, 0.2635, 0.6603], ["Zn", 0.488, 0.2543, 0.2859], ["Be", 0.1443, 0.2579, 0.4894], ["Zn", 0.4326, 0.6785, 0.6315], ["Zn", 0.138, 0.4207, 0.759], ["Zn", 0.0596, 0.1845, 0.6802], ["Zn", 0.146, 0.4811, 0.369], ["Be", 0.5721, 0.2881, 0.976], ["N", 0.2297, 0.5844, 0.2895], ["Zn", 0.9295, 0.314, 0.16], ["Zn", 0.4579, 0.8509, 0.0968], ["O", 0.6312, 0.1748, 0.9722], ["Zn", 0.2919, 0.7171, 0.2325], ["O", 0.9286, 0.1371, 0.3318], ["N", 0.7474, 0.7014, 0.113], ["N", 0.1779, 0.5092, 0.0395], ["O", 0.4206, 0.558, 0.1246], ["Zn", 0.878, 0.7696, 0.1184], ["Zn", 0.1741, 0.1536, 0.0858], ["Be", 0.7718, 0.3642, 0.4907], ["Be", 0.4994, 0.9578, 0.9024], ["O", 0.7057, 0.6671, 0.6563], ["N", 0.5, 0.8121, 0.6043], ["Be", 0.6208, 0.1288, 0.8309], ["O", 0.8916, 0.7375, 0.7623], ["Be", 0.961, 0.8139, 0.3491], ["Zn", 0.8385, 0.6007, 0.8215], ["Be", 0.7707, 0.368, 0.0013], ["O", 0.6024, 0.3737, 0.2592], ["Zn", 0.7078, 0.0289, 0.6445], ["O", 0.6888, 0.5999, 0.8809], ["Zn", 0.563, 0.2489, 0.6409], ["O", 0.4573, 0.8503, 0.8583], ["O", 0.0812, 0.8465, 0.3137], ["Zn", 0.3149, 0.5605, 0.0048], ["Be", 0.7322, 0.5741, 0.1355], ["Zn", 0.1428, 0.3627, 0.0561], ["Zn", 0.5016, 0.1164, 0.4805], ["Zn", 0.6833, 0.2532, 0.2046], ["O", 0.4963, 0.9775, 0.419], ["Zn", 0.2731, 0.6382, 0.763], ["O", 0.3772, 0.342, 0.217], ["O", 0.5188, 0.7232, 0.0135], ["Zn", 0.1918, 0.5146, 0.5673], ["N", 0.0284, 0.2487, 0.0676], ["O", 0.6497, 0.3873, 0.9431], ["N", 0.6278, 0.1365, 0.5635], ["Zn", 0.3305, 0.6252, 0.4384], ["Zn", 0.753, 0.5346, 0.5916], ["Zn", 0.3486, 0.3553, 0.4643], ["Be", 0.3703, 0.2993, 0.101], ["Be", 0.8359, 0.1718, 0.816], ["N", 0.1026, 0.024, 0.1039], ["O", 0.4313, 0.3222, 0.6066], ["Zn", 0.4049, 0.8791, 0.5052], ["Be", 0.0318, 0.1751, 0.3899], ["O", 0.8571, 0.4915, 0.7118], ["Zn", 0.6855, 0.47, 0.3459], ["O", 0.7969, 0.2781, 0.8885], ["Zn", 0.4018, 0.443, 0.7244], ["Be", 0.9233, 0.4352, 0.3839], ["O", 0.3902, 0.7514, 0.3665], ["O", 0.8901, 0.9246, 0.3252], ["Zn", 0.2587, 0.7635, 0.9746], ["Zn", 0.971, 0.6384, 0.4576], ["Zn", 0.6074, 0.5902, 0.7556], ["O", 0.7084, 0.8524, 0.881], ["Zn", 0.3509, 0.4879, 0.2601], ["O", 0.9303, 0.7801, 0.4723], ["O", 0.6008, 0.2525, 0.7882], ["Zn", 0.2312, 0.9398, 0.1502], ["Be", 0.8709, 0.2434, 0.3676], ["Be", 0.0703, 0.6498, 0.6782], ["Zn", 0.5276, 0.4784, 0.531], ["O", 0.9103, 0.7177, 0.2762], ["O", 0.1284, 0.8112, 0.9132], ["O", 0.9681, 0.5593, 0.1431], ["Zn", 0.2007, 0.7881, 0.59], ["N", 0.4948, 0.5436, 0.6715], ["Zn", 0.5535, 0.0913, 0.0919], ["O", 0.6788, 0.7725, 0.3987], ["Zn", 0.7914, 0.8826, 0.453], ["O", 0.901, 0.3443, 0.3029], ["Zn", 0.5236, 0.4287, 0.1379], ["Be", 0.6845, 0.3131, 0.8489], ["O", 0.5435, 0.0302, 0.8107], ["Zn", 0.0052, 0.2496, 0.9171], ["N", 0.7722, 0.8925, 0.6111], ["Zn", 0.2893, 0.302, 0.9046], ["O", 0.029, 0.3815, 0.6497], ["Zn", 0.122, 0.5693, 0.1692], ["Zn", 0.0128, 0.9411, 0.2133], ["O", 0.1489, 0.1946, 0.3759], ["O", 0.7718, 0.2502, 0.4378], ["Zn", 0.5367, 0.784, 0.3477], ["Zn", 0.0796, 0.5429, 0.927], ["O", 0.4165, 0.4929, 0.4175], ["O", 0.1234, 0.588, 0.7741], ["Zn", 0.9651, 0.0947, 0.0646], ["Be", 0.9755, 0.3392, 0.5454], ["N", 0.1868, 0.1788, 0.6006], ["O", 0.7771, 0.5507, 0.2548], ["Zn", 0.0139, 0.7485, 0.8461], ["N", 0.2669, 0.2584, 0.0405], ["O", 0.7809, 0.2788, 0.0908], ["O", 0.9448, 0.6193, 0.9377], ["Zn", 0.2226, 0.0434, 0.5667], ["Zn", 0.7515, 0.8042, 0.7434], ["O", 0.744, 0.0915, 0.7932], ["O", 0.0357, 0.3989, 0.8745], ["Be", 0.9499, 0.4831, 0.6157], ["O", 0.0075, 0.2362, 0.4951], ["Zn", 0.7476, 0.7186, 0.2714], ["Be", 0.446, 0.7416, 0.9104], ["Be", 0.914, 0.5905, 0.2524], ["O", 0.8301, 0.0885, 0.9975], ["Zn", 0.7688, 0.9808, 0.9141], ["N", 0.6714, 0.4461, 0.4963], ["N", 0.9543, 0.1982, 0.7811], ["O", 0.6174, 0.5429, 0.0812]]}, "structure_after_r2scan": {"lattice_angstrom": [[12.393, 0.042, -0.242], [0.042, 12.199, 0.059], [-0.242, 0.059, 12.642]], "sites_fractional": [["O", 0.916, 0.8684, 0.9621], ["Be", 0.6889, 0.5136, 0.9747], ["O", 0.5326, 0.8891, 0.2202], ["O", 0.7498, 0.0309, 0.4026], ["N", 0.8828, 0.4232, 0.5108], ["Zn", 0.6178, 0.005, 0.307], ["N", 0.2539, 0.9154, 0.5078], ["Zn", 0.6473, 0.7842, 0.5666], ["Be", 0.8474, 0.0316, 0.3319], ["N", 0.293, 0.8006, 0.1155], ["O", 0.0674, 0.7832, 0.6484], ["Zn", 0.411, 0.976, 0.2661], ["O", 0.4101, 0.2137, 0.4158], ["Zn", 0.9392, 0.8487, 0.6081], ["N", 0.186, 0.3797, 0.4897], ["Zn", 0.9059, 0.3378, 0.7714], ["N", 0.2743, 0.0371, 0.2445], ["Be", 0.5208, 0.624, 0.0769], ["O", 0.4783, 0.315, 0.0528], ["Zn", 0.2026, 0.966, 0.3697], ["O", 0.9829, 0.5446, 0.3593], ["Zn", 0.0612, 0.9341, 0.9793], ["O", 0.0176, 0.5791, 0.5989], ["Zn", 0.5349, 0.8941, 0.741], ["N", 0.3409, 0.6595, 0.8912], ["Be", 0.7484, 0.1761, 0.0185], ["Zn", 0.2894, 0.1804, 0.3152], ["Zn", 0.6728, 0.7526, 0.9677], ["Be", 0.7191, 0.1359, 0.471], ["N", 0.2727, 0.6442, 0.5944], ["O", 0.4638, 0.994, 0.0182], ["O", 0.8149, 0.4765, 0.0062], ["Be", 0.9137, 0.5413, 0.0451], ["N", 0.2772, 0.371, 0.7841], ["N", 0.5916, 0.1421, 0.232], ["Zn", 0.2858, 0.2576, 0.6761], ["Zn", 0.5014, 0.2572, 0.2982], ["Be", 0.1402, 0.2473, 0.5009], ["Zn", 0.434, 0.6768, 0.6345], ["Zn", 0.1288, 0.4272, 0.7647], ["Zn", 0.0635, 0.1713, 0.7154], ["Zn", 0.1406, 0.4796, 0.3763], ["Be", 0.5712, 0.2884, 0.984], ["N", 0.23, 0.5739, 0.2935], ["Zn", 0.9334, 0.357, 0.1679], ["Zn", 0.4416, 0.8549, 0.0905], ["O", 0.6272, 0.1702, 0.9767], ["Zn", 0.3035, 0.7031, 0.2339], ["O", 0.936, 0.1208, 0.327], ["N", 0.7465, 0.734, 0.1032], ["N", 0.1868, 0.4998, 0.0462], ["O", 0.4297, 0.5602, 0.1335], ["Zn", 0.897, 0.7594, 0.0779], ["Zn", 0.2159, 0.1121, 0.1092], ["Be", 0.7681, 0.3563, 0.4844], ["Be", 0.4753, 0.9706, 0.9008], ["O", 0.7103, 0.6615, 0.6461], ["N", 0.5049, 0.8154, 0.6109], ["Be", 0.6214, 0.1255, 0.8387], ["O", 0.9193, 0.6962, 0.7585], ["Be", 0.9739, 0.8169, 0.317], ["Zn", 0.8541, 0.5709, 0.8403], ["Be", 0.7767, 0.3565, 0.9946], ["O", 0.605, 0.3794, 0.2641], ["Zn", 0.7214, 0.0284, 0.6585], ["O", 0.6966, 0.6011, 0.8809], ["Zn", 0.5607, 0.2356, 0.6436], ["O", 0.4397, 0.8572, 0.8573], ["O", 0.0847, 0.8848, 0.2983], ["Zn", 0.3199, 0.56, 0.0076], ["Be", 0.7232, 0.6139, 0.149], ["Zn", 0.1623, 0.3469, 0.0748], ["Zn", 0.5059, 0.1051, 0.4822], ["Zn", 0.6974, 0.2579, 0.2187], ["O", 0.4898, 0.9708, 0.4066], ["Zn", 0.2654, 0.643, 0.7591], ["O", 0.36, 0.3162, 0.2261], ["O", 0.5148, 0.7292, 0.0109], ["Zn", 0.176, 0.5148, 0.5758], ["N", 0.0257, 0.2742, 0.0843], ["O", 0.6425, 0.3885, 0.9456], ["N", 0.6352, 0.1278, 0.5656], ["Zn", 0.3268, 0.6184, 0.4428], ["Zn", 0.754, 0.5242, 0.5866], ["Zn", 0.3441, 0.3482, 0.4805], ["Be", 0.3727, 0.286, 0.1066], ["Be", 0.8413, 0.155, 0.8599], ["N", 0.0849, 0.0212, 0.0971], ["O", 0.4228, 0.3091, 0.62], ["Zn", 0.4057, 0.8791, 0.5064], ["Be", 0.0384, 0.1585, 0.3906], ["O", 0.8463, 0.4757, 0.715], ["Zn", 0.6917, 0.4884, 0.3441], ["O", 0.796, 0.2847, 0.8873], ["Zn", 0.4023, 0.4382, 0.7304], ["Be", 0.9172, 0.4414, 0.3899], ["O", 0.3939, 0.7411, 0.3681], ["O", 0.8668, 0.9258, 0.2711], ["Zn", 0.2498, 0.7657, 0.9696], ["Zn", 0.9692, 0.6504, 0.4711], ["Zn", 0.6169, 0.5859, 0.7534], ["O", 0.6945, 0.843, 0.8428], ["Zn", 0.3532, 0.4724, 0.2672], ["O", 0.9352, 0.797, 0.4383], ["O", 0.5991, 0.25, 0.7891], ["Zn", 0.1932, 0.9045, 0.1683], ["Be", 0.8889, 0.2408, 0.3826], ["Be", 0.0318, 0.6643, 0.6968], ["Zn", 0.5287, 0.4736, 0.5328], ["O", 0.9427, 0.7247, 0.2338], ["O", 0.1308, 0.8332, 0.897], ["O", 0.9678, 0.5229, 0.1557], ["Zn", 0.1969, 0.7869, 0.5737], ["N", 0.4987, 0.5358, 0.6727], ["Zn", 0.5436, 0.0938, 0.0959], ["O", 0.6855, 0.7874, 0.3786], ["Zn", 0.7898, 0.8767, 0.4572], ["O", 0.8954, 0.3468, 0.3108], ["Zn", 0.5375, 0.4345, 0.1371], ["Be", 0.6796, 0.3168, 0.8499], ["O", 0.5349, 0.0358, 0.8152], ["Zn", 0.0169, 0.2752, 0.9325], ["N", 0.7904, 0.8913, 0.614], ["Zn", 0.2861, 0.291, 0.9073], ["O", 0.0227, 0.3683, 0.6555], ["Zn", 0.1258, 0.5567, 0.172], ["Zn", 0.996, 0.99, 0.2143], ["O", 0.1596, 0.1628, 0.3986], ["O", 0.7774, 0.2387, 0.4368], ["Zn", 0.5347, 0.7903, 0.3457], ["Zn", 0.0911, 0.5491, 0.9315], ["O", 0.4116, 0.4821, 0.4211], ["O", 0.1168, 0.5977, 0.7803], ["Zn", 0.9698, 0.1303, 0.0629], ["Be", 0.9743, 0.3343, 0.5461], ["N", 0.1716, 0.173, 0.6181], ["O", 0.7805, 0.57, 0.2528], ["Zn", 0.9974, 0.7615, 0.873], ["N", 0.2739, 0.234, 0.0397], ["O", 0.7781, 0.2747, 0.0941], ["O", 0.9544, 0.6317, 0.9703], ["Zn", 0.2179, 0.0399, 0.5755], ["Zn", 0.7818, 0.7775, 0.7351], ["O", 0.7461, 0.082, 0.8045], ["O", 0.0166, 0.4193, 0.8696], ["Be", 0.9418, 0.4756, 0.6247], ["O", 0.9981, 0.2365, 0.4768], ["Zn", 0.7635, 0.7955, 0.2423], ["Be", 0.4375, 0.7453, 0.9093], ["Be", 0.9161, 0.596, 0.2508], ["O", 0.8366, 0.095, 0.9851], ["Zn", 0.7918, 0.9542, 0.9037], ["N", 0.6672, 0.441, 0.4861], ["N", 0.9624, 0.1845, 0.8144], ["O", 0.6288, 0.5537, 0.0818]]}, "run_times": ["r²SCAN and HSE06 on the channel's crystal in our DFT code (8 atoms): 44 s on 16 vCPUs (Intel Xeon).", "melt, quench and vibrations of the glass with PET-MAD, 6 runs (155 atoms): 3,499 to 4,395 s each on 4 vCPUs (AMD EPYC, Intel Xeon).", "r²SCAN relaxation of the glass in our DFT code, 6 runs (155 atoms): 260 to 1,601 s each on 16 vCPUs (AMD EPYC, Intel Xeon).", "levels of the glass in our DFT code, once with HSE06 and twice with dielectric-dependent PBE0, 6 runs (155 atoms): 581 to 1,586 s each on 16 vCPUs (AMD EPYC, Intel Xeon).", "melt and quench of the insulator on the channel with PET-MAD, 10 runs (289 atoms): 755 to 1,729 s each on 16 vCPUs (AMD EPYC, Intel Xeon).", "r²SCAN relaxation of the stack in our DFT code, 10 runs (289 atoms): 362 to 996 s each on 16 vCPUs (AMD EPYC, Intel Xeon)."]}